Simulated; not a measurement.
{"formula": "Ba2RhNpS6", "space_group": "C2/m", "property": "Bader charges", "method": {"name": "r²SCAN, with Bader's analysis of the density", "program": "our DFT code", "known_error": "In our tests on over 100 crystals, our DFT code's and VASP's mean charges of an element differed by 0.01 e in the median, and by about 0.3 e at most, in perchlorates, where our DFT code's match a calculation with all the electrons."}, "notes": ["Sites are numbered by element in the order of the structure's list, and are given only where an element's atoms differ by 0.05 e or more.", "A Bader charge is not an oxidation state: in a salt it's usually smaller, and in an alloy it also counts how the atoms share the space.", "Our own script averages the atoms' charges, and gives any maximum of the density on a bond between two like atoms of a non-metal or metalloid to those atoms.", "The values leave out spin–orbit coupling.", "The remaining notes are on the crystal's structure and ground state.", "A partly filled 5f shell has several states in r²SCAN, and a calculation can end in one that is up to 0.1 eV per atom above the lowest, with another gap and another ranking of the magnetic orders. An order of the 5f electrons can distort a crystal far more here than it really does: in our tests it strained a cubic one by 3.5%.", "The ground state's moments on neptunium are the spins alone, without the orbital moments that spin–orbit coupling brings. The real moments on neptunium, and their order, may be quite different, or they may vanish.", "r²SCAN puts the filled 5f levels of neptunium too high and the empty ones too low, so the real gap may be much wider than r²SCAN's.", "r²SCAN can choose the wrong magnetic order, or give one to a crystal that really has none."], "values": {"mean_charges_e": {"Ba": 1.54, "Rh": 0.62, "Np": 1.94, "S": -0.94}, "charges_of_unlike_sites_e": {"Rh1": 0.68, "Rh2": 0.57, "S1": -0.93, "S2": -0.91, "S3": -0.97, "S4": -0.94}, "mean_basin_volumes_Å3": {"Ba": 26.9, "Rh": 13.8, "Np": 17.6, "S": 26.5}}, "structure": {"cell": {"a": 11.977, "b": 6.905, "c": 12.326, "beta": 106.52}, "sites": [["Ba", "4i", 0.1204, 0, 0.3899], ["Ba", "4i", 0.3089, 0, 0.8755], ["Rh", "2a", 0, 0, 0], ["Rh", "2d", 0, 0.5, 0.5], ["Np", "4i", 0.3949, 0, 0.2371], ["S", "4i", 0.1736, 0, 0.152], ["S", "4i", 0.3913, 0, 0.6377], ["S", "8j", 0.0774, 0.241, 0.9032], ["S", "8j", 0.1264, 0.2546, 0.6092]], "relaxed_in": "r²SCAN", "starting_structure": "a calculated one from the Alexandria database"}, "ground_state": {"method": "r²SCAN", "program": "our DFT code", "energy_above_hull_meV_per_atom": 67, "magnetic_order": "ferromagnetic", "kind_of_order_is_decided_in_this_method": false}, "notes_on_the_results": {"notes": ["The remaining notes are on the crystal's structure and ground state.", "The crystal's relaxation began in space group R-3m with 20 atoms in the primitive cell, and didn't keep that symmetry."]}, "run_times": {"this_property": ["Our DFT code, r²SCAN single point with Bader charges (40 atoms, 48 k-points, spin-polarised): 6.2 min on 16 vCPUs (Intel Xeon)."]}}